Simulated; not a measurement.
{"formula": "In8Ga", "space_group": "I4/mmm", "property": "relaxed structure and formation energy", "method": {"name": "r²SCAN", "program": "dft", "known_error": "On alloys and other crystals with few anions or none in our tests, it missed measured formation enthalpies by 0.05 eV per atom and volumes by 1.5% on average. Its competing phases and elements may have used any of our builds. Put on one zero, their energies agreed within 0.13 meV per atom in nine of ten, but about one magnetic run in fifty ended in another state."}, "notes": ["A learned potential took the relaxation's first steps, and DFT finished it. No distortion of lower symmetry was looked for, except any that an order of spins or orbitals brings, so the crystal may be unstable against one.", "The hull is built from a list of measured and predicted phases of these elements, in the same method. Most of those were relaxed by a learned potential and then loosely by DFT, which in a few left the potential's cell as it was.", "The states at the Fermi level are averaged over about 0.1 eV.", "A label such as In1 counts that element's sites, in the structure's order.", "The formation energy is relative to tetragonal In and α-Ga.", "Our list of phases has no other structure of this formula, so none was compared."], "structure": {"cell": {"a": 9.781, "c": 4.763}, "sites": [["In", "8h", 0.3367, 0.3367, 0], ["In", "8i", 0.3293, 0, 0], ["Ga", "2a", 0, 0, 0]], "relaxed_in": "r²SCAN", "before_relaxation": {"source": "a calculated one from the Alexandria database", "space_group": "I4/mmm", "cell": {"a": 10.299, "c": 4.46}, "sites": [["In", "8h", 0.3371, 0.3371, 0], ["In", "8i", 0.3307, 0, 0], ["Ga", "2a", 0, 0, 0]]}}, "values": {"formation_energy_eV_per_atom": 0.029, "energy_above_hull_meV_per_atom": 47, "cohesive_energy_eV_per_atom": 2.42, "band_gap_eV": 0.0, "states_at_fermi_level_per_eV_per_atom": 0.38, "unenhanced_sommerfeld_coefficient_mJ_per_K2_per_mol_of_atoms": 0.89, "density_g_per_cm3": 7.2, "volume_Å3_per_atom": 25.32, "magnetic_order": "none", "dimensions_of_bonding": 3, "is_polar": false, "nearest_neighbours_Å": {"In–In": 3.2, "In–Ga": 3.22}, "neighbours": {"In1": "10 In at 3.20 to 3.38 Å and 2 Ga at 3.28 Å [cuboctahedron]", "In2": "1 Ga at 3.22 Å and 11 In at 3.29 to 3.35 Å [cuboctahedron]", "Ga": "12 In (4 at 3.22 and 8 at 3.28 Å) [cuboctahedron]"}, "lowest_mixture_of_other_formulas": [{"formula": "In", "space_group": "Cmce", "share_of_atoms": 0.889, "formation_energy_eV_per_atom": -0.019, "lies_below_the_elements_reference": true, "structure_is_by_analogy": true}, {"formula": "Ga", "share_of_atoms": 0.111}], "energy_above_that_mixture_meV_per_atom": 47}, "notes_on_the_results": {"notes": ["No moments survive from a start with parallel spins."]}, "run_times": {"relaxation_and_ground_state": ["The learned potential PET-MAD, first guess at the structure, which DFT may not use (9 atoms): 11 s on 4 vCPUs (AMD EPYC).", "r²SCAN single point, 3 runs (9 atoms): from 8 s (160 k-points, light settings) to 15 s (160 k-points, spin-polarised, light settings) on 4 vCPUs (AMD EPYC), summing to 32 s.", "r²SCAN relaxation, 2 runs (9 atoms, 160 k-points): 12 s (2 steps) and 20 s (7 steps) on 4 vCPUs (AMD EPYC).", "r²SCAN relaxation (9 atoms, 375 k-points, 4 steps): 9 s on 16 vCPUs (AMD EPYC).", "r²SCAN single point with band energies (9 atoms, 192 k-points, bands at 129 k-points): 8 s on 16 vCPUs (AMD EPYC).", "Together these used 9.5 vCPU-minutes."]}}